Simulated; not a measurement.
{"formula": "Li4MnSiO6", "space_group": "C2", "property": "relaxed structure and formation energy", "method": {"name": "r²SCAN+U (U = 1.7 eV on Mn)", "program": "dft", "known_error": "On oxides and halides with a U in our tests, it missed measured formation enthalpies by 0.03 eV per atom and volumes by 1% on average. Its competing phases and elements may have used any of our builds. Put on one zero, their energies agreed within 0.13 meV per atom in nine of ten, but about one magnetic run in fifty ended in another state."}, "notes": ["A learned potential took the relaxation's first steps, and DFT finished it. No distortion of lower symmetry was looked for, except any that an order of spins or orbitals brings, so the crystal may be unstable against one.", "The hull is built from a list of measured and predicted phases of these elements, in the same method. Most of those were relaxed by a learned potential and then loosely by DFT, which in a few left the potential's cell as it was.", "The energies of the metals with a U, and of O₂, F₂ and Cl₂, each have a shift that is fitted to measured formation enthalpies.", "A label such as Li1 counts that element's sites, in the structure's order.", "The formation energy is relative to bcc Li, Mn's fitted energy, diamond Si and O₂'s fitted energy.", "Our list of phases has no other structure of this formula, so none was compared.", "Its gap is called direct or indirect in the zone of the magnetic cell, which is twice as large as the crystal's primitive cell and folds its bands.", "In our tests on oxides, the gap in r²SCAN with a U missed measured ones by 0.5 eV on average, and was about as often too wide as too narrow.", "r²SCAN+U can choose the wrong magnetic order, or give one to a crystal that really has none."], "caution": "Some of these results are doubtful; see the notes after them.", "structure": {"cell": {"a": 4.833, "b": 8.36, "c": 4.962, "beta": 109.33}, "sites": [["Li", "2a", 0, 0, 0], ["Li", "2a", 0, 0.3208, 0], ["Li", "2a", 0, 0.6613, 0], ["Li", "2b", 0, 0.1603, 0.5], ["Mn", "2b", 0, 0.4931, 0.5], ["Si", "2b", 0, 0.8276, 0.5], ["O", "4c", 0.2109, 0.6684, 0.7199], ["O", "4c", 0.233, 0.8377, 0.2844], ["O", "4c", 0.2432, 0.9749, 0.7183]], "relaxed_in": "r²SCAN+U (U = 1.7 eV on Mn)", "before_relaxation": {"source": "a calculated one from the Open Quantum Materials Database", "space_group": "C2", "cell": {"a": 4.851, "b": 8.394, "c": 4.96, "beta": 109.4}, "sites": [["Li", "2a", 0, 0, 0], ["Li", "2a", 0, 0.3187, 0], ["Li", "2a", 0, 0.6584, 0], ["Li", "2b", 0, 0.159, 0.5], ["Mn", "2b", 0, 0.4916, 0.5], ["Si", "2b", 0, 0.8262, 0.5], ["O", "4c", 0.2134, 0.6674, 0.7224], ["O", "4c", 0.2323, 0.8353, 0.282], ["O", "4c", 0.2426, 0.9742, 0.721]]}}, "values": {"formation_energy_eV_per_atom": -2.468, "energy_above_hull_meV_per_atom": 35, "band_gap_eV": 3.15, "gap_is_direct": false, "least_direct_gap_eV": 3.16, "density_g_per_cm3": 3.63, "volume_Å3_per_atom": 7.88, "magnetic_order": "antiferromagnetic", "kind_of_order_is_decided_in_this_method": false, "net_moment_μB_per_formula_unit": 0.0, "dimensions_of_bonding": 3, "is_polar": true, "nearest_neighbours_Å": {"Si–O": 1.79, "Mn–O": 1.89, "Li–O": 1.98}, "neighbours": {"Li1, Li2 and Li3": "6 O at 1.98 to 2.21 Å [LiO₆ octahedron, uneven bonds, angles 77 to 103°]", "Li4": "6 O (2 at 2.02, 2 at 2.03 and 2 at 2.04 Å) [LiO₆ octahedron, angles 80 to 97°]", "Mn": "6 O (2 at 1.89, 2 at 1.90 and 2 at 1.91 Å) [MnO₆ octahedron, angles 79 to 94°]", "Si": "6 O (2 at 1.79, 2 at 1.80 and 2 at 1.81 Å) [SiO₆ octahedron, angles 85 to 93°]", "O1, O2 and O3": "1 Si at 1.79 to 1.81 Å, 1 Mn at 1.89 to 1.91 Å and 4 Li at 1.98 to 2.21 Å"}, "shortest_distances_of_other_pairs_Å": {"Li–Li": 2.68, "Li–Si": 2.78, "Li–Mn": 2.78, "Mn–Si": 2.78}, "lowest_mixture_of_other_formulas": [{"formula": "Li2MnO3", "space_group": "C2/m", "share_of_atoms": 0.5, "formation_energy_eV_per_atom": -2.198, "structure_is_from": "the Materials Project"}, {"formula": "Li2SiO3", "space_group": "Cmc2_1", "share_of_atoms": 0.5, "formation_energy_eV_per_atom": -2.808, "structure_is_from": "the Materials Project"}], "energy_above_that_mixture_meV_per_atom": 35}, "notes_on_the_results": {"notes": ["Through their 6 O, Li1 to Li3 each share edges with 8 Li, 2 Mn and 2 Si, and corners with 2 Li (Li–O–Li 167 to 169°), 2 Mn and 2 Si. Through its 6 O, Li4 shares edges with 6 Li, 3 Mn and 3 Si, and corners with 6 Li (Li–O–Li 167 to 169°). Through its 6 O, Mn shares edges with 9 Li and 3 Si, and corners with 6 Li. Through its 6 O, Si shares edges with 9 Li and 3 Mn, and corners with 6 Li.", "The magnetic order is undecided, since the lowest states are too close to rank with confidence.", "The gap depends on the order: in r²SCAN+U and on the same k-points, another state, with a net moment of 3.0 μB per formula unit, has a gap that is 0.23 eV narrower.", "Occupations of the d shells' natural orbitals, out of 1 for each spin, with U = 1.7 eV on Mn: Mn, majority 1.00 × 3, 0.49 × 2 and minority 0.33 × 2, 0.13 × 2, 0.11."]}, "run_times": {"relaxation_and_ground_state": ["The learned potential PET-OMat, first guess at the structure, which DFT may not use (12 atoms): 7 s on 4 vCPUs (AMD EPYC).", "r²SCAN+U single point, 9 runs: from 8 s (12 atoms, 96 k-points, light settings) to 19 s (24 atoms, 48 k-points, spin-polarised, light settings) on 4 vCPUs (Intel Xeon), summing to 2.1 min.", "r²SCAN+U single point, 6 runs (spin-polarised): from 13 s (12 atoms, 448 k-points) to 28 s (48 atoms, 48 k-points, light settings) on 16 vCPUs (Intel Xeon), summing to 2.0 min.", "r²SCAN+U relaxation (12 atoms, 100 k-points, spin-polarised, 6 steps): 12 s on 16 vCPUs (Intel Xeon).", "r²SCAN+U single point with band energies, 3 runs (24 atoms, 256 k-points, spin-polarised): from 12 s (bands at 27 k-points) to 75 s (bands at 121 k-points) on 16 vCPUs, summing to 2.5 min.", "Together these used 83 vCPU-minutes."]}}